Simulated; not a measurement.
{"formula": "Na3Y2PuSe6", "space_group": "C2/m", "property": "orbital make-up of the electronic states", "method": {"name": "r²SCAN+rVV10, with Löwdin's projections of the states", "program": "our DFT code", "known_error": "In our tests on 61 crystals, our DFT code and VASP agreed within 0.05 eV on a centre and 1 point on a share nine times in ten, but another choice of orbitals often changes a share by 10 to 60% of itself, and typically moves a centre by 0.1 eV, or by 0.3 for an early metal's d and 0.7 for a metal's p."}, "notes": ["Our DFT code projects the states on free atoms' orbitals, made orthogonal by Löwdin's method, and our own script averages over energy, so counts and shares are approximate.", "A shell's centre is the mean energy of the middle 80% of its filled states, over all its element's atoms, and its marks are the means around their 10% and 90% points. Its count includes its share of the bonds, so a formally empty shell has one too.", "In reality the 5f states of Pu are much changed by spin–orbit coupling and by correlation, which are left out, so their figures are only a rough guide.", "The shares of the highest filled and the lowest empty state are means over any states that are degenerate with them. Those within 0.3 eV can differ, since a flatter band nearby can outweigh that state.", "The rest of the states lies in shells that aren't named, such as most elements' outer s, or in no orbital, as between the atoms. Most metals' empty p shells aren't projected on, so their neighbours' counts and shares take in part of that weight.", "The d shells of Y and Pu are wide enough to take in part of the neighbours' states, so their weight in the filled states can be too high.", "These states are calculated without spin–orbit coupling, which would split Se 4p.", "The remaining notes are on the crystal's structure and ground state.", "A partly filled 5f shell has several states in r²SCAN, and a calculation can end in one that is up to 0.1 eV per atom above the lowest, with another gap and another ranking of the magnetic orders.", "r²SCAN puts the filled 5f levels of plutonium too high and the empty ones too low, so the real gap may be much wider than r²SCAN's.", "With spin–orbit coupling a gap in r²SCAN+rVV10 is usually too narrow, so it needn't be nearer the real one than the gap without.", "r²SCAN+rVV10 can choose the wrong magnetic order, or give one to a crystal that really has none."], "caution": "The crystal's structure or ground state is in some doubt; see the notes after the results.", "values": {"filled_shells": {"Y 4d": {"electrons_per_atom": 1.8, "centre_eV": null, "lower_mark_eV": null, "upper_mark_eV": -1.9}, "Pu 6d": {"electrons_per_atom": 2.1, "centre_eV": null, "lower_mark_eV": null, "upper_mark_eV": -2.0}, "Pu 5f": {"electrons_per_atom": 5.3, "centre_eV": -0.56, "lower_mark_eV": -1.9, "upper_mark_eV": 0.0}, "Se 4p": {"electrons_per_atom": 4.8, "centre_eV": -2.46, "lower_mark_eV": -3.6, "upper_mark_eV": -1.5}}, "shares_within_0.3_eV_of_the_valence_band_top_percent": {"Pu 5f": 91, "Se 4p": 7, "Y 4d": 1, "the rest": 1}, "shares_within_0.3_eV_of_the_conduction_band_bottom_percent": {"Pu 5f": 87, "Se 4p": 8, "Y 4d": 4, "the rest": 2}, "shares_of_the_highest_filled_state_percent": {"Pu 5f": 98, "Se 4p": 2}, "shares_of_the_lowest_empty_state_percent": {"Pu 5f": 87, "Y 4d": 7, "Se 4p": 4, "the rest": 2}}, "structure": {"cell": {"a": 7.186, "b": 12.472, "c": 7.257, "beta": 109.33}, "sites": [["Na", "2a", 0, 0, 0], ["Na", "4g", 0, 0.3344, 0], ["Y", "4h", 0, 0.1668, 0.5], ["Pu", "2d", 0, 0.5, 0.5], ["Se", "4i", 0.2396, 0, 0.7344], ["Se", "8j", 0.2475, 0.3306, 0.7344]], "relaxed_in": "r²SCAN+rVV10", "starting_structure": "a calculated one from the Alexandria database"}, "ground_state": {"method": "r²SCAN+rVV10", "program": "our DFT code", "energy_above_hull_meV_per_atom": 1, "magnetic_order": "antiferromagnetic", "kind_of_order_is_decided_in_this_method": false}, "notes_on_the_results": {"notes": ["Part of Y 4d lies far down, among the s bands, which pull its lower mark down to −11.0 eV, and can pull its centre too, which comes out at −3.42 eV, so neither is given as a value.", "Part of Pu 6d lies far down, among the s bands, which pull its lower mark down to −12.6 eV, and can pull its centre too, which comes out at −4.52 eV, so neither is given as a value.", "Energies are from the valence-band top, and states are counted down to −12 eV, or −17 for Y 4d, Pu 6d and Se 4p. A shell may have gaps between its marks, so its centre is a mean and needn't be a level. Weight in a distant band can pull a mark far out, and the centre too.", "The remaining notes are on the crystal's structure and ground state.", "The ground state's moments on plutonium are the spins alone, without the orbital moments that spin–orbit coupling brings. The real moments on plutonium, and their order, may be quite different, or they may vanish.", "The ground state's band edges weren't searched for again with spin–orbit coupling, so its gap with that may be too wide."]}, "run_times": {"this_property": ["Our DFT code, r²SCAN+rVV10 single point with density of states (24 atoms, 60 k-points, 320-point k-mesh for the density of states, spin-polarised): 8.7 min on 16 vCPUs (AMD EPYC)."]}}